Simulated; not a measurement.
{"formula": "Rb2LiMnCl5", "space_group": "Cmc2_1", "property": "magnetic ground state among collinear orders", "method": {"name": "r²SCAN+U+rVV10 (U = 1.7 eV on Mn)", "program": "dft", "known_error": "On oxides and halides with a U in our tests, it told rightly whether a magnet has a net moment or is an antiferromagnet in 158 of 184, missed measured ordered moments by 0.3 μB on average, and gave an order to 10 of 11 that really have none. Its competing phases and elements may have used any of our builds. Put on one zero, their energies agreed within 0.13 meV per atom in nine of ten, but about one magnetic run in fifty ended in another state."}, "notes": ["The moments are spins alone, and a site's is that within a sphere whose radius is about 0.4 of its atom's shortest bond.", "A label such as Cl2 counts that element's sites, in the structure's order.", "In our tests on five chlorides and bromides, the gap in r²SCAN with a U was up to 1.5 eV too narrow."], "caution": "Some of these results are doubtful; see the notes after them.", "structure": {"cell": {"a": 4.126, "b": 18.511, "c": 12.539}, "sites": [["Rb", "4a", 0, 0.124, 0], ["Rb", "4a", 0, 0.1206, 0.3783], ["Li", "4a", 0, 0.2304, 0.6724], ["Mn", "4a", 0, 0.4127, 0.2145], ["Cl", "4a", 0, 0.0392, 0.6373], ["Cl", "4a", 0, 0.3019, 0.322], ["Cl", "4a", 0, 0.3118, 0.0632], ["Cl", "4a", 0, 0.3511, 0.6867], ["Cl", "4a", 0, 0.4849, 0.3763]], "relaxed_in": "r²SCAN+U+rVV10 (U = 1.7 eV on Mn)", "starting_structure": "a calculated one from the Alexandria database"}, "values": {"magnetic_order": "antiferromagnetic", "kind_of_order_is_decided_in_this_method": true, "net_moment_μB_per_formula_unit": 0.0, "site_moments_μB": {"Mn": [4.4, -4.4], "Cl2": [0.03, -0.03], "Cl5": [0.03, -0.03]}, "list_of_orders": [{"order": "the ground state's order (spins opposed in all of the Mn–Mn pairs at 4.13 Å, none at 7.05 Å and half at 8.94 Å)", "energy_meV_per_magnetic_atom": -14.7}, {"order": "spins opposed in all of the Mn–Mn pairs at 4.13 Å, half at 7.05 Å and half at 8.94 Å", "energy_meV_per_magnetic_atom": -14.6}, {"order": "spins opposed in all of the Mn–Mn pairs at 4.13 Å, all at 7.05 Å and half at 8.94 Å", "energy_meV_per_magnetic_atom": -14.5}, {"order": "spins opposed in none of the Mn–Mn pairs at 4.13 Å, all at 7.05 Å and all at 8.94 Å", "energy_meV_per_magnetic_atom": -0.2}, {"order": "parallel spins", "energy_meV_per_magnetic_atom": 0}]}, "ground_state": {"method": "r²SCAN+U+rVV10", "program": "dft", "energy_above_hull_meV_per_atom": 57}, "notes_on_the_results": {"notes": ["By their coarse meshes of k-points, the list's energies can be several meV off.", "Spins are opposed in all of the Mn–Mn pairs at 4.13 Å.", "This is the lowest state found from eight collinear starts. The list's distances and energies, per Mn, are from rougher runs with fewer k-points, on the structure relaxed from parallel spins. With the full k-points, and relaxed only where that promised a gain, this state lies 14.7 meV per Mn below parallel spins. Relaxing this order promised next to no gain, so its structure is the one to which the parallel start relaxed. The list leaves out further states, from −0.1 up."]}}